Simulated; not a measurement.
{"film": "borosilicate glass with four B to 15 Si", "guest": "Ga", "charge": "+1", "method": "Plane-wave PAW DFT in our DFT code, at Γ, in fixed periodic cells with one added atom of the guest. Many starts were proposed by a learned potential, and r²SCAN found every structure here, with a cutoff of 330 eV, coarse grids and a held total spin. Energies are single points at those structures, with a free spin and the program's search for lower electronic states, in r²SCAN, r²SCAN+rVV10 and PBEsol at 570 eV, and in HSE06 and DD-PBE0 at 510 eV. (The cutoffs are smooth, and the program's warnings quote their upper ends, 10% higher.) Another method may prefer another site, spin or path than r²SCAN's. DD-PBE0 is PBE0 with 1/ε∞ of exact exchange, here 0.47. A full shell with a wide gap was tested for a magnetic state only in r²SCAN. There is no spin–orbit coupling, and no thermal or zero-point term. A cell's highest filled and lowest empty Kohn–Sham levels are given where they lie at the guest, shifted for its images, which can put them outside the gap.", "cells": "The film is modelled by 5 periodic cells, with no surface, which were chosen from 12 for a low energy and a wide gap. Each was built from chosen groups, with no dangling bond, by Wooten, Winer and Weaire's bond switching on our own rough springs, at a chosen 2.12 g/cm³, so its chemistry is assumed, and a deposited film has more defects. The learned potential PET-MAD-S 1.6 then relaxed each, with or without a brief anneal, and kept whichever of 40 or more local disturbances lowered it, and r²SCAN+rVV10 relaxed it to zero stress. This record uses 2 of them.", "check_against_measurements": "This film and charge haven't been checked. In the method's main check, which it missed, singly charged ions' barriers in SiO₂ and As₂Se₃ were about a quarter too low. Six looser comparisons were from 56% too low to 31% too high, and four disputed or doubtful measurements were missed by factors of 2 to 9.", "known_errors": "Cells' barriers scatter by a median 21% of their mean. A missed chain leaves a barrier too high, and a missed site too low. Searched twice as hard from another seed, 11 barriers under 2.8 eV moved by a mean of 7% (37% at worst). Higher ones are usually too high: 11 moved by a mean of 12% (39% at worst), mostly downwards. The RPA, at r²SCAN's structures, differed from 113 full shells' barriers by a mean of 4%, and VASP's r²SCAN from 14 barriers by 1%. In cells four times as large, 9 barriers at charge +1 moved by a mean of 1.4%, and 3 other saddles weren't found again. Real films have rarer and deeper traps, and other defects, than a few small cells do.", "film_alone": {"atoms_in_a_cell": {"Si": 30, "B": 8, "O": 72}, "density_g_per_cm3": 2.11, "r²SCAN_permittivity_at_Γ_as_a_median_of_three_cells": {"static": 3.62, "optical": 2.11}, "gap_at_Γ_eV": {"r²SCAN": 6.36, "r²SCAN+rVV10": 6.22, "PBEsol": 5.68, "HSE06": 7.48, "DD-PBE0": 10.54}}, "definitions": "A cell's barrier is the highest top on the lowest chain of hops found that takes the guest from its lowest site to a site at least 10 Å away, and counts from the lowest site. The search, in r²SCAN, pulled the guest from the low sites in many directions, ran elastic bands between some of them, converged the saddles that mattered, and relaxed to both sides of each. The other methods were run only at the first site and r²SCAN's one or two highest tops, so they can miss their own highest. It's that atom's own barrier, with no field and no other defect. The charge is the whole cell's, and the barrier has no correction for its images. The film's strain energy is that of its atoms as they stand, with the guest taken away, over the untouched film. Its lasting change compares the last site with the first, each emptied and relaxed. Two of the film's atoms count as bonded up to 0.33 Å over their covalent radii's sum, unless both are Si, Ge, B or P and they share two or more N, O or C neighbours. A bond is listed as broken or made only if their distance also changes by over 0.5 Å, and a metal's contacts with metals, Si or Ge aren't listed.", "this_charge's_mean_energy_over_the_stablest_at_mid-gap_eV": {"r²SCAN": 0.0, "HSE06": 0.0}, "mean_barrier_eV": {"r²SCAN": 0.64, "r²SCAN+rVV10": 0.64, "PBEsol": 0.6, "HSE06": 0.67, "DD-PBE0": 0.72}, "methods_spread_percent_of_r²SCAN's": 19, "methods_agree_on_the_cells'_order": true, "rates": {"about": "log₁₀ of the rate a second of such a move, from each method's mean barrier, with an assumed prefactor of 10¹³ a second, no field, and the film and the charge unchanged. An error of 0.2 eV is 1.5 powers of ten at 400 °C.", "100 °C": {"r²SCAN": 4.4, "r²SCAN+rVV10": 4.4, "PBEsol": 4.9, "HSE06": 4.0, "DD-PBE0": 3.3, "r²SCAN's_slowest_and_fastest_cells": [-1.4, 10.1]}, "400 °C": {"r²SCAN": 8.2, "r²SCAN+rVV10": 8.2, "PBEsol": 8.5, "HSE06": 8.0, "DD-PBE0": 7.6, "r²SCAN's_slowest_and_fastest_cells": [5.0, 11.4]}}, "by_cell": {"cell 1": {"search": "110 pulls and 8 bands met 20 sites and 6 converged saddles, in 4,523 force calls, of which the last 3,669 gained little or nothing.", "barrier_eV": {"r²SCAN": 0.21, "r²SCAN+rVV10": 0.22, "PBEsol": 0.27, "HSE06": 0.21, "DD-PBE0": 0.19}, "r²SCAN": {"lowest_site": {"film's_bonds_changed": "none", "neighbours_Å": "none (the nearest is O at 2.55)", "guest's_Bader_charge_e": 0.88, "cell's_moment_μB": 0, "lowest_empty_level": {"over_the_film's_valence_edge_eV": 4.37, "share_on_the_guest": 0.67}, "film's_strain_energy_eV": 0.29, "atoms_within_3.6_Å_of_the_guest_xyz": "O 1.95 0.66 1.51; O -1.22 2.31 0.80; O 0.41 -2.86 0.30; O 1.71 1.17 -2.08; O -0.77 1.43 -2.71; O 2.46 -1.85 0.91; O -3.07 0.93 -0.51; Si 2.70 -0.72 2.03; Si 0.66 0.89 -3.28; B 1.77 -2.95 0.47; Si -2.50 2.40 -0.22"}, "highest_top": {"distance_from_the_lowest_site_Å": 5.3, "film's_bonds_changed_since_then": "none", "neighbours_Å": "O 2.29", "guest's_Bader_charge_e": 0.88, "cell's_moment_μB": 0, "lowest_empty_level": {"over_the_film's_valence_edge_eV": 3.77, "share_on_the_guest": 0.76}, "film's_strain_energy_eV": 0.39, "atoms_within_3.6_Å_of_the_guest_xyz": "O -0.49 2.20 0.42; O -2.04 1.19 -1.26; Si -2.05 2.35 -0.13; Si 0.83 3.19 0.45; O 1.82 2.41 1.46; O -1.01 -3.25 0.72"}, "hops": [{"top_eV": 0.07, "top_is": "a site with next to no barrier beside it", "neighbours_at_the_top_Å": "O 2.36", "next_site_eV": 0.01, "neighbours_there_Å": "O 2.44, O 2.47", "guest_moves_Å": 3.8, "film's_largest_move_Å": 0.2, "lesser_sites_passed": 1}, {"top_eV": 0.21, "neighbours_at_the_top_Å": "O 2.29", "next_site_eV": 0.09, "neighbours_there_Å": "O 2.33", "guest_moves_Å": 3.5, "film's_largest_move_Å": 0.2, "lesser_sites_passed": 2}, {"top_eV": 0.17, "neighbours_at_the_top_Å": "none (the nearest is O at 2.78)", "next_site_eV": 0.09, "neighbours_there_Å": "O 2.39", "guest_moves_Å": 2.7, "film's_largest_move_Å": 0.3}, {"top_eV": 0.2, "top_is": "a site with next to no barrier beside it", "neighbours_at_the_top_Å": "O 2.35", "next_site_eV": 0.2, "neighbours_there_Å": "O 2.35", "guest_moves_Å": 4.5, "film's_largest_move_Å": 0.4}], "film's_bonds_changed_at_the_end": "none", "lasting_change_in_the_film_eV": 0.0}}, "cell 2": {"search": "119 pulls and 2 bands met 33 sites and 8 converged saddles, in 5,930 force calls, of which the last 3,710 gained little or nothing.", "barrier_eV": {"r²SCAN": 1.06, "r²SCAN+rVV10": 1.05, "PBEsol": 0.92, "HSE06": 1.14, "DD-PBE0": 1.24}, "r²SCAN": {"lowest_site": {"film's_bonds_changed": "none", "neighbours_Å": "O 2.45, O 2.46", "guest's_Bader_charge_e": 0.87, "cell's_moment_μB": 0, "highest_filled_level": {"over_the_film's_valence_edge_eV": -0.7, "share_on_the_guest": 0.5}, "lowest_empty_level": {"over_the_film's_valence_edge_eV": 4.8, "share_on_the_guest": 0.62}, "film's_strain_energy_eV": 0.33, "atoms_within_3.6_Å_of_the_guest_xyz": "O -2.04 0.21 1.35; O 0.54 -0.98 2.20; O -2.55 0.28 -0.88; O 0.34 -2.72 0.38; B -2.96 0.55 0.39; O 2.49 1.73 0.58; O 1.62 2.08 -1.92; Si 0.97 -2.54 1.85; B 1.18 -0.22 3.17; O 1.50 1.06 2.89; B -2.15 0.14 2.74"}, "highest_top": {"distance_from_the_lowest_site_Å": 9.5, "film's_bonds_changed_since_then": "none", "neighbours_Å": "O 2.33, O 2.40", "guest's_Bader_charge_e": 0.85, "cell's_moment_μB": 0, "highest_filled_level": {"over_the_film's_valence_edge_eV": -0.4, "share_on_the_guest": 0.48}, "lowest_empty_level": {"over_the_film's_valence_edge_eV": 4.04, "share_on_the_guest": 0.64}, "film's_strain_energy_eV": 0.56, "atoms_within_3.6_Å_of_the_guest_xyz": "O 1.51 0.33 1.75; O 0.83 -2.10 -0.80; O -1.76 0.88 -1.76; O -2.28 1.51 0.67; O -0.38 -0.99 -2.84; O -0.77 1.13 2.78; Si -2.21 2.12 -0.80; Si 0.81 1.41 2.80; O 1.62 -2.28 1.70; Si 0.95 -3.14 0.50; Si 0.43 -2.30 -2.40; Si 2.54 -0.96 1.97; Si -1.09 0.41 -3.17; O -1.05 3.24 -0.85; B 1.17 1.80 -2.89"}, "hops": [{"top_eV": 0.99, "neighbours_at_the_top_Å": "O 2.38", "next_site_eV": 0.65, "neighbours_there_Å": "O 2.44", "guest_moves_Å": 5.5, "film's_largest_move_Å": 0.3, "lesser_sites_passed": 1}, {"top_eV": 1.03, "neighbours_at_the_top_Å": "O 2.47, O 2.48", "next_site_eV": 0.11, "neighbours_there_Å": "O 2.40", "guest_moves_Å": 4.2, "film's_largest_move_Å": 0.2}, {"top_eV": 1.06, "neighbours_at_the_top_Å": "O 2.33, O 2.40", "next_site_eV": 0.51, "neighbours_there_Å": "O 2.36", "guest_moves_Å": 8.1, "film's_largest_move_Å": 0.3, "lesser_sites_passed": 1}], "film's_bonds_changed_at_the_end": "none", "lasting_change_in_the_film_eV": 0.0}}}, "doubts": ["Some of these results are doubtful; see the notes after them."], "notes_on_the_results": {"doubts": ["In cell 2 a clearly lower chain also goes 10 Å, but was followed only as far as a shallow site, so the barrier may be too high."]}, "run_times": ["further relaxations at one charge, in r²SCAN at the searches' cutoff, in our DFT code, 2 runs (111 atoms): 1,997 to 2,520 s each on 8 vCPUs (Intel Xeon).", "a stretch of the search for hops, in r²SCAN at the searches' cutoff, in our DFT code, 4 runs (111 atoms): 2,442 to 7,939 s each on 16 vCPUs (AMD EPYC, Intel Xeon).", "single points in r²SCAN, with the search for lower states, in our DFT code, 5 runs (110 to 111 atoms): 67 to 291 s each on 8 vCPUs (AMD EPYC).", "single points in r²SCAN, then r²SCAN+rVV10, then PBEsol, with the search for lower states, in our DFT code, 6 runs (111 atoms): 95 to 281 s each on 8 vCPUs (AMD EPYC, Intel Xeon).", "single points in HSE06, then DD-PBE0, with the search for lower states, in our DFT code, 6 runs (111 atoms): 16 to 21 s each on one H100.", "relaxations of the film with the guest taken out, in r²SCAN at the searches' cutoff, in our DFT code, 2 runs (110 atoms): 748 to 834 s each on 4 vCPUs (Intel Xeon)."]}